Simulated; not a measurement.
{"formula": "La2NiAgZn", "space_group": "P2_1/m", "property": "orbital make-up of the electronic states", "method": {"name": "r²SCAN, with Löwdin's projections of the states", "program": "our DFT code", "known_error": "In our tests on 61 crystals, our DFT code and VASP agreed within 0.05 eV on a centre and 1 point on a share nine times in ten, but another choice of orbitals often changes a share by 10 to 60% of itself, and typically moves a centre by 0.1 eV, or by 0.3 for an early metal's d and 0.7 for a metal's p."}, "notes": ["Our DFT code projects the states on free atoms' orbitals, made orthogonal by Löwdin's method, and our own script averages over energy, so counts and shares are approximate.", "A shell's centre is the mean energy of the middle 80% of its filled states, over all its element's atoms, and its marks are the means around their 10% and 90% points. Its count includes its share of the bonds, so a formally empty shell has one too.", "In our tests against measurement (in arXiv:1505.05245 and arXiv:2007.11150), r²SCAN put the d states of Zn and Cd 1.6 to 3.2 eV too high.", "Energies are from the Fermi level, and states are counted down to −12 eV, or −17 for La 5d and Zn 3d. A shell may have gaps between its marks, so its centre is a mean and needn't be a level. Weight in a distant band can pull a mark far out, and the centre too.", "Densities of states are of both spins, and are converged to about 5%, except beside narrow peaks and in dips. Those at the Fermi level are averaged over about 0.1 eV, so beside a steep edge they take in its tail.", "The rest of the states lies in shells that aren't named, such as most elements' outer s, or in no orbital, as between the atoms. Most metals' empty p shells aren't projected on, so their neighbours' counts and shares take in part of that weight.", "The d shell of La is wide enough to take in part of the neighbours' states, so its weight in the filled states and at the Fermi level can be too high.", "The f shell of La is empty in the free atom, so its count is mixed in from other states, and its weight in the filled states and at the Fermi level depends much on the projection."], "values": {"filled_shells": {"La 5d": {"electrons_per_atom": 2.4, "centre_eV": -1.85, "lower_mark_eV": -4.6, "upper_mark_eV": -0.2}, "La 4f": {"electrons_per_atom": 0.2, "centre_eV": -1.54, "lower_mark_eV": -4.0, "upper_mark_eV": -0.2}, "Ni 3d": {"electrons_per_atom": 8.8, "centre_eV": -1.95, "lower_mark_eV": -2.7, "upper_mark_eV": -1.1}, "Ag 4d": {"electrons_per_atom": 9.8, "centre_eV": -5.15, "lower_mark_eV": -5.6, "upper_mark_eV": -4.7}, "Zn 3d": {"electrons_per_atom": 10.0, "centre_eV": -7.34, "lower_mark_eV": -7.4, "upper_mark_eV": -7.2}}, "states_at_the_fermi_level_per_eV_per_atom": 0.85, "mean_states_per_eV_per_atom_in_ranges_from_the_fermi_level": {"−1.5 to 0 eV": 0.72, "−0.3 to 0 eV": 0.7, "0 to 0.3 eV": 0.74, "0 to 1.5 eV": 0.91}, "shares_at_the_fermi_level_percent": {"La 5d": 58, "Ni 3d": 7, "La 4f": 6, "Ag 4d": 1, "the rest": 27}, "states_at_the_fermi_level_per_eV_per_atom_of_its_element": {"La 5d": 1.25, "La 4f": 0.13, "Ni 3d": 0.32, "Ag 4d": 0.051, "Zn 3d": 0.008}}, "structure": {"cell": {"a": 7.345, "b": 4.561, "c": 7.598, "beta": 112.29}, "sites": [["La", "2e", 0.134, 0.25, 0.3463], ["La", "2e", 0.2845, 0.25, 0.957], ["Ni", "2e", 0.9081, 0.25, 0.9294], ["Ag", "2e", 0.6513, 0.25, 0.3527], ["Zn", "2e", 0.5668, 0.25, 0.6887]], "relaxed_in": "r²SCAN", "starting_structure": "a calculated one from the Alexandria database"}, "ground_state": {"method": "r²SCAN", "program": "our DFT code", "energy_above_hull_meV_per_atom": 4, "magnetic_order": "none"}, "notes_on_the_results": {"notes": ["Within 1.5 eV of the Fermi level the density of states, per eV and atom and averaged over about 0.1 eV, is highest (1.27) at +0.85 eV. Within 1.5 eV of the Fermi level it is lowest (0.56) at −1.35 eV."]}, "run_times": {"this_property": ["Our DFT code, r²SCAN single point with density of states (10 atoms, 240 k-points, 1,500-point k-mesh for the density of states): 83 s on 16 vCPUs (AMD EPYC)."]}}